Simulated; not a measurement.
{"what": "The least recoil energy that knocks Cl off a surface, as in sputtering and in the ion step of plasma atomic layer etching", "surface": "bare W(110), then modified (added Cl: 6 in the cell, or 7.1 per nm²)", "kick": "It's given to the Cl atom, along the outward normal.", "series": "Other records change the material, its ending, the modifier, its coverage, the kicked atoms or the angle.", "method": "Born–Oppenheimer molecular dynamics in plane-wave PAW DFT, with r²SCAN in VASP, a cutoff of 400 eV and no dipole correction. It has a shifted 2×2 mesh, Gaussian smearing of 0.2 eV, whose free energy it follows, and the PAW files Cl and W.", "search": "The kicked atoms are given one common velocity, and the rest start still, at 0 K. Velocity Verlet moves them on VASP's forces, with no thermostat and a time step that keeps each move under about 0.1 Å. As bonds stretch, the electrons are solved again from spin-polarised starts, and a lower state is taken. A trial near the threshold then goes back to about where that state became the lower. The energy that it still gains is added to the outward motion of the kicked atoms and their ligands. A trial ends once the leading atom has turned back, or has come clear, with whatever it carries, by 2.5 Å more than the covalent radii's sum and at least 4 Å, or by 0.8 Å less once it's over the whole slab and pulled by under 0.2 eV/Å. One that does neither in 1.6 ps or 700 steps, or that nears the slab's next image, counts as not leaving. One that is clear counts as leaving if it has energy to spare. That is its kinetic energy along the normal, less the binding that remains and the numerical drift of the total energy, of which a hot molecule, or one with atoms that weren't kicked, is charged only its rise's share. The binding comes from the slab and the fragment calculated apart, each neutral and as it stands. Kicks are tried until one that takes it off and one that doesn't lie within 6%. That assumes that a stronger kick never does less, which can fail where the atom runs into others or can take them with it. Where that seemed likely, a weaker kick was tried too.", "limits": "This is one site and one direction, and counts only the first flight. What leaves is taken to be neutral, and the electrons stay in their lowest state that was found. Their total spin is free to change, which a real flight may be too quick for, and would then cost more. There are no vibrations, which would spread the threshold, and no spin–orbit coupling, which would lower it for a heavy open-shell atom. It isn't the ion energy at which sputtering begins, since an ion passes on only part of its energy, and that has to be turned outwards.", "check_against_measurements": "Three thresholds in r²SCAN were checked against electron-beam damage. A threshold's largest part is the energy to free an atom, which was checked by 24 elements' cohesive energies, without zero-point or spin–orbit terms. In r²SCAN those are a mean of 0.36 eV (6%) off, and the differences between elements 0.51 eV (25%), of which 94% have the right sign. The three thresholds meet the marks that were set beforehand, but those differences miss theirs, of 20%, so a comparison between elemental solids is rough. Its bonds to other elements weren't checked.", "slab": "W₆₀Cl₆, over 85 Å². The slab was cut from the bulk crystal, with 5 atomic layers. The lowest 2 are held at the bulk's places. The modified layer is the lowest, in r²SCAN+rVV10 in our DFT code, of those that learned potentials proposed after 12,001 trial structures. A plasma leaves a layer that is less ordered, and often thicker. Its lattice is r²SCAN+rVV10's, from our DFT code. Its free atoms were relaxed in r²SCAN in VASP, to a largest force of 0.03 eV/Å.", "threshold_in_r²SCAN": {"eV": 4.16, "between_eV": [4.076, 4.3], "found": "where the spare energy vanishes, by interpolation", "the_Cl_leaves_just_above_it_as": "Cl", "ratio_to_the_frozen_removal_energy": 1.03}, "doubts": ["Some of these results are doubtful; see the notes after them."], "the_kicked_atoms": {"about": "In r²SCAN, before the kick. Bonds are judged by distance, up to 1.25 times the covalent radii's sum, but none is counted between a compound's cations, and only one for an H on a non-metal. Bader's charges scatter by about 0.1 e between like atoms.", "kicked_mass_Da": 35.5, "depth_of_the_Cl_under_the_highest_atom_Å": 0.0, "bonds_to_the_rest_Å": {"Cl–W": [2.45, 2.67, 2.7]}, "Bader_charges_e": {"the_kicked_Cl": -0.57, "mean_of_the_atoms_that_hold_it": {"W": 0.25}}}, "frozen_removal_energy": {"about": "The energy to take the kicked atoms far away with every atom frozen, theirs and the slab's, as single points on the r²SCAN structure. The slab and the free atoms are each neutral, and each the lowest that a few starting spins led to. The other methods start from r²SCAN's electronic states, and only rVV10 has long-range dispersion. Nothing relaxes, so it's more than a desorption energy.", "eV": {"r²SCAN": 4.01, "r²SCAN+rVV10": 4.22, "PBEsol": 4.32, "RPBE": 3.48}, "the_methods": "agree that it costs energy", "spread_eV": 0.84, "spread_%_of_r²SCAN's": 21.0, "moments_in_r²SCAN_μB": {"free Cl": 1, "the slab that is left": 0.0}}, "trials_in_r²SCAN": [{"kick_eV": 4.076, "outcome": "Cl comes clear, but would fall back", "after_fs": 108, "steps_calculated": 36, "highest_rise_Å": 3.13, "kinetic_energy_along_the_normal_eV": 0.59, "binding_that_remains_eV": 0.71, "spare_eV": -0.08, "drift_of_the_total_energy_%_of_the_kick": -0.9}, {"kick_eV": 4.3, "outcome": "Cl leaves", "after_fs": 100, "steps_calculated": 36, "highest_rise_Å": 3.15, "kinetic_energy_along_the_normal_eV": 0.87, "binding_that_remains_eV": 0.74, "spare_eV": 0.15, "gained_by_changes_of_spin_state_eV": 0.01, "drift_of_the_total_energy_%_of_the_kick": -0.4}, {"kick_eV": 5.921, "outcome": "Cl leaves", "after_fs": 68, "steps_calculated": 34, "highest_rise_Å": 3.02, "kinetic_energy_along_the_normal_eV": 2.51, "binding_that_remains_eV": 0.73, "spare_eV": 1.81, "drift_of_the_total_energy_%_of_the_kick": -0.4}], "the_slowest_flight_that_left": {"about": "In r²SCAN, after the kick of 4.3 eV. The rise, the kinetic energy and the pull are along the normal, for the centre of mass of the kicked atoms with any ligands that hung on them, less any that have broken away. Their moment is that within the PAW spheres, which hold only part of it.", "columns": ["fs", "rise_Å", "kinetic_energy_eV", "the_cell's_potential_energy_eV", "pull_back_eV_per_Å", "moment_μB"], "rows": [[10.65, 0.5, 3.71, 0.59, 1.81, 0.0], [23.43, 1.03, 2.74, 1.52, 1.7, 0.0], [38.42, 1.57, 1.95, 2.26, 1.3, 0.0], [53.03, 2.01, 1.46, 2.7, 0.9, 0.0], [73.34, 2.54, 1.09, 3.04, 0.54, 0.24], [96.33, 3.07, 0.89, 3.25, 0.22, 0.33]], "hardest_pull_eV_per_Å": 1.87, "at_a_rise_of_Å": 0.59, "as_Cl_comes_clear": {"angle_from_the_normal_deg": 9, "kinetic_energy_of_its_sideways_motion_eV": 0.02, "kinetic_energy_of_the_slab_eV": 0.12, "largest_move_of_an_atom_of_the_slab_Å": 0.18}}, "least_energy_of_a_particle_that_could_give_the_kick": {"about": "By the kinematics of one elastic head-on collision, from the r²SCAN threshold. They hold only for one direct hit from behind the atom, as by an electron that has crossed a thin foil, and aren't thresholds for a plasma's ions.", "an_ion_eV": {"He": 11.4, "Ne": 4.49, "Ar": 4.17, "Kr": 4.97, "Xe": 6.21}, "an_electron_keV": 63.2}, "tests_of_the_method": {"The frozen removal energy in r²SCAN on a shifted 4×4 mesh": {"eV": 3.97, "difference_eV": -0.05, "difference_%": -1.2}}, "structure": {"about": "In Å, with atoms counted from 0.", "cell": [[10.485, 0.0, 0.0], [-3.813, 8.088, 0.0], [0.0, 0.0, 24.9]], "symbols": ["W", "W", "W", "W", "W", "W", "W", "W", "W", "W", "W", "W", "W", "W", "W", "W", "W", "W", "W", "W", "W", "W", "W", "W", "W", "W", "W", "W", "W", "W", "W", "W", "W", "W", "W", "W", "W", "W", "W", "W", "W", "W", "W", "W", "W", "W", "W", "W", "W", "W", "W", "W", "W", "W", "W", "W", "W", "W", "W", "W", "Cl", "Cl", "Cl", "Cl", "Cl", "Cl"], "positions": [[-0.477, 4.718, 2.0], [0.0, 7.414, 2.0], [1.43, 0.674, 2.0], [1.906, 3.37, 2.0], [2.383, 6.066, 2.0], [4.289, 2.022, 2.0], [4.766, 4.718, 2.0], [5.242, 7.414, 2.0], [6.672, 0.674, 2.0], [7.149, 3.37, 2.0], [-2.86, 6.066, 2.0], [-0.953, 2.022, 2.0], [0.953, 5.392, 4.235], [5.242, 0.0, 4.235], [2.86, 1.348, 4.235], [3.336, 4.044, 4.235], [3.813, 6.74, 4.235], [5.719, 2.696, 4.235], [6.196, 5.392, 4.235], [0.0, 0.0, 4.235], [8.102, 1.348, 4.235], [-1.906, 4.044, 4.235], [-1.43, 6.74, 4.235], [0.477, 2.696, 4.235], [2.384, 6.063, 6.463], [6.67, 0.676, 6.481], [4.29, 2.019, 6.463], [4.764, 4.72, 6.481], [5.241, 7.415, 6.456], [7.147, 3.371, 6.456], [-2.859, 6.069, 6.479], [1.434, 0.673, 6.462], [-0.952, 2.025, 6.479], [-0.472, 4.717, 6.462], [0.004, 7.407, 6.488], [1.91, 3.363, 6.488], [3.812, 6.737, 8.707], [8.109, 1.336, 8.677], [5.719, 2.693, 8.707], [6.203, 5.38, 8.677], [0.003, -0.001, 8.704], [-1.903, 4.043, 8.704], [-1.426, 6.734, 8.708], [2.866, 1.337, 8.728], [0.481, 2.69, 8.708], [0.96, 5.381, 8.728], [5.245, -0.006, 8.708], [3.339, 4.038, 8.709], [5.256, 7.39, 10.8], [-0.976, 2.013, 10.908], [7.163, 3.346, 10.8], [-2.883, 6.056, 10.908], [1.422, 0.691, 10.823], [-0.484, 4.735, 10.823], [0.047, 7.324, 10.954], [4.268, 2.036, 10.815], [1.953, 3.28, 10.954], [2.362, 6.08, 10.815], [6.703, 0.69, 10.916], [4.797, 4.734, 10.916], [-1.865, 7.47, 12.829], [3.053, 4.844, 12.823], [-5.525, 0.8, 12.823], [6.596, 4.512, 12.883], [0.041, 3.426, 12.829], [-1.983, 0.468, 12.883]], "held_atoms": [0, 1, 2, 3, 4, 5, 6, 7, 8, 9, 10, 11, 12, 13, 14, 15, 16, 17, 18, 19, 20, 21, 22, 23], "kicked_atoms": [63], "direction_of_the_kick": [0, 0, 1], "moves_of_over_0.2_Å_by_the_end_of_the_trial_at_4.3_eV": {"Cl 63": [0.1, -0.23, 3.15]}}, "notes_on_the_results": {"doubts": ["At 4.076 eV much binding remained where the trajectory stopped, 0.71 eV (17% of the kick). That usually means that the fragment still shares charge with the slab, which r²SCAN exaggerates. Any further loss to the slab is neglected.", "At 4.3 eV much binding remained where the trajectory stopped, 0.74 eV (17% of the kick). That usually means that the fragment still shares charge with the slab, which r²SCAN exaggerates. Any further loss to the slab is neglected."]}, "run_times": ["r²SCAN relaxation in VASP (66 atoms): 1,658 s on 32 vCPUs (AMD EPYC).", "single point in VASP (r²SCAN), 7 runs (65 to 66 atoms): 331 to 999 s each on 32 vCPUs (AMD EPYC).", "single points of a free atom or molecule in VASP, in several spin states (r²SCAN) (1 atoms): 31 s on 16 vCPUs (AMD EPYC).", "a leg of a r²SCAN trajectory in VASP, 6 runs (66 atoms): 604 to 5,931 s each on 32 vCPUs (AMD EPYC, Intel Xeon).", "single points in VASP (r²SCAN, r²SCAN+rVV10, PBEsol, RPBE), 2 runs (65 to 66 atoms): 376 to 542 s each on 32 vCPUs (AMD EPYC).", "single points of a free atom or molecule in VASP, in several spin states (r²SCAN, r²SCAN+rVV10, PBEsol, RPBE) (1 atoms): 41 s on 16 vCPUs (AMD EPYC).", "r²SCAN single point in VASP, with Bader's charges by critic2 (66 atoms): 259 s on 32 vCPUs (AMD EPYC)."]}